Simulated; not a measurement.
{"formula": "NH4LiPO3F", "space_group": "P2_1/c", "property": "refractive index and optical absorption", "method": {"name": "r²SCAN+rVV10 by independent particles, moved to HSE06's gap, without excitons, local fields, phonons or spin–orbit coupling", "program": "dft", "known_error": "In our tests on 54 crystals with direct gaps over 1.2 eV, it missed the refractive index measured below the gap by 3% on average, while Abbe numbers were about a quarter too high, and absorption near the edge was often only half the measured."}, "notes": ["Local fields would lower the index and the absorption most for light polarised perpendicular to its layers. In our tests on four layered semiconductors, that index less the one within the layers was 0.2 to 0.6 too high, so a large birefringence may be half the real one, and a small one many times too small or of the wrong sign.", "The onsets share the error of HSE06's gap. In our tests on 19 crystals other than halides to which it gave over 6 eV, HSE06 missed the measured gap, mostly an edge of absorption, by 0.65 eV on average, and was usually too narrow.", "The remaining notes are on the crystal's structure and ground state.", "The gap in r²SCAN+rVV10 is typically 20 to 30% too narrow, by our tests."], "values": {"refractive_index_at_long_wavelengths": 1.52, "electronic_permittivity": 2.32, "refractive_index_at_589_nm": 1.53, "refractive_index_at_589_nm_by_polarisation": {"at 18° from c": 1.51, "along b": 1.54, "at 16° from a": 1.54}, "birefringence_at_long_wavelengths": 0.028, "birefringence_at_589_nm": 0.029, "abbe_number": 88, "onset_of_direct_absorption_at_1_per_μm_eV": 8.16, "onset_above_band_gap_eV": 0.76, "onset_of_direct_absorption_at_10_per_μm_eV": 9.12, "direct_absorption_at_589_nm_per_μm": 0, "efficiency_of_an_ideal_solar_cell_0.5_μm_thick_by_direct_absorption_percent": 0.0}, "structure": {"cell": {"a": 5.47, "b": 4.935, "c": 14.084, "beta": 91.36}, "sites": [["Li", "4e", 0.1835, 0.0601, 0.2459], ["P", "4e", 0.297, 0.5653, 0.1429], ["O", "4e", 0.1269, 0.0714, 0.7106], ["O", "4e", 0.2409, 0.6365, 0.6257], ["O", "4e", 0.4335, 0.012, 0.3397], ["N", "4e", 0.24, 0.5439, 0.4225], ["H", "4e", 0.0602, -0.0053, 0.9029], ["H", "4e", 0.2548, -0.0601, 0.9955], ["H", "4e", 0.3025, 0.7209, 0.3912], ["H", "4e", 0.3407, 0.1172, 0.8991], ["F", "4e", 0.2396, 0.0733, 0.5424]], "relaxed_in": "r²SCAN+rVV10", "starting_structure": "a measured one from the Crystallography Open Database"}, "ground_state": {"method": "r²SCAN+rVV10", "program": "dft", "energy_above_hull_meV_per_atom": 0, "magnetic_order": "none"}, "notes_on_the_results": {"notes": ["Every transition is moved up by 1.29 eV, which makes the least direct gap 7.40 eV, as in HSE06. That is also its band gap.", "The transition across r²SCAN+rVV10's least direct gap, at Γ, is forbidden or nearly so: its Kane energy 2|p|²/m is under 0.01 eV. The first transition at that point whose mean Kane energy is 1 eV or more lies 0.75 eV higher.", "Direct absorption that is under 1 per μm, but can still matter in a thick piece, begins at the least direct gap of 7.40 eV.", "Some polarisation reaches 1 per μm at 8.12 eV, and at 8.56 eV all of them do, a spread of 0.44 eV. The first polarisation lies along b and the last at 13° from c, 90° apart.", "Up to 14 eV, the mean ε₂, smoothed, has a peak of 2.8 at 11.5 eV."]}, "run_times": {"this_property": ["HSE06 single point with band energies (44 atoms, 18 k-points, bands at 6 k-points): 24 s on 16 vCPUs (AMD EPYC).", "r²SCAN+rVV10 single point with independent-particle optics, 2 runs (44 atoms, 50 k-points): 22 s (1 k-point for the optics, 73 empty bands) and 4.0 min (104 empty bands) on 16 vCPUs (AMD EPYC).", "Together these used 75 vCPU-minutes."]}}